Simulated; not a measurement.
{"formula": "Mo3Te2Se4", "space_group": "P-6m2", "property": "lattice thermal conductivity", "of": {"temperature_K": 300}, "method": {"name": "harmonic phonons by finite displacements in r²SCAN+rVV10", "program": "Our DFT code for the forces and phonopy 4.13 for the interpolation, with our own scripts for the force constants and sums", "known_error": "In our tests of r²SCAN, 11 of 136 crystals with a measured structure had an imaginary mode, and in 7 crystals whose lowest mode was at 20i to 73i cm⁻¹, VASP's lay within 9 cm⁻¹ of it."}, "notes": ["The values leave out spin–orbit coupling.", "The remaining notes are on the crystal's structure and ground state.", "Without spin–orbit coupling, a narrow gap in r²SCAN+rVV10 of a compound of Sb, Te, Hg or Tl can be too wide as well as too narrow."], "caution": "Some of these results are doubtful; see the notes after them.", "structure": {"cell": {"a": 3.379, "c": 20.831}, "sites": [["Mo", "1a", 0, 0, 0], ["Mo", "2h", "1/3", "2/3", 0.3294], ["Te", "2h", "1/3", "2/3", 0.0892], ["Se", "2g", 0, 0, 0.251], ["Se", "2g", 0, 0, 0.4078]], "relaxed_in": "r²SCAN+rVV10", "starting_structure": "a calculated one from the Alexandria database"}, "values": {"conductivity_W_per_m_K": null}, "ground_state": {"method": "r²SCAN+rVV10", "program": "our DFT code", "energy_above_hull_meV_per_atom": 37, "magnetic_order": "none"}, "notes_on_the_results": {"notes": ["No conductivity was calculated, since the Boltzmann equation needs every phonon to be real.", "There are imaginary modes at 1 of the 4 wavevectors that were calculated. The lowest calculated mode is 9i cm⁻¹ at A. It has 45% of its kinetic energy on Se, 35% on Mo and 20% on Te, and moves the atoms mostly perpendicular to c. So the crystal would probably distort at 0 K, unless zero-point motion prevents it. Heat can make such a structure stable, which harmonic phonons can't show."]}, "run_times": {"this_property": ["Our DFT code, r²SCAN+rVV10 single point (9 atoms, 288 k-points): 27 s on 4 vCPUs (AMD EPYC).", "Our DFT code, r²SCAN+rVV10 single point, 33 runs: from 20 s (9 atoms, 288 k-points) to 49 s (18 atoms, 144 k-points) on 16 vCPUs (AMD EPYC), summing to 18 min.", "Our DFT code, r²SCAN DFPT permittivity and Born charges with their ground state (9 atoms, 242 k-points, further k-points of its own for the field's response): 34 s on 16 vCPUs (AMD EPYC).", "phonopy, phonon spectrum and thermal properties from given force constants (9 atoms): 2 s on 4 vCPUs (AMD EPYC).", "phonopy, phonon density of states from given force constants (9 atoms): 2 s on 4 vCPUs (AMD EPYC).", "Together these used 5.1 vCPU-hours."]}}